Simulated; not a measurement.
{"formula": "Ba3CaMg4", "space_group": "P4/mmm", "property": "orbital make-up of the electronic states", "method": {"name": "r²SCAN, with Löwdin's projections of the states", "program": "our DFT code", "known_error": "In our tests on 61 crystals, our DFT code and VASP agreed within 0.05 eV on a centre and 1 point on a share nine times in ten, but another choice of orbitals often changes a share by 10 to 60% of itself, and typically moves a centre by 0.1 eV, or by 0.3 for an early metal's d and 0.7 for a metal's p."}, "notes": ["Our DFT code projects the states on free atoms' orbitals, made orthogonal by Löwdin's method, and our own script averages over energy, so counts and shares are approximate.", "A shell's centre is the mean energy of the middle 80% of its filled states, over all its element's atoms, and its marks are the means around their 10% and 90% points. Its count includes its share of the bonds, so a formally empty shell has one too.", "Energies are from the Fermi level, and states are counted down to −17 eV. A shell may have gaps between its marks, so its centre is a mean and needn't be a level. Weight in a distant band can pull a mark far out, and the centre too.", "Densities of states are of both spins, and are converged to about 5%, except beside narrow peaks and in dips. Those at the Fermi level are averaged over about 0.1 eV, so beside a steep edge they take in its tail.", "The rest of the states lies in shells that aren't named, such as most elements' outer s, or in no orbital, as between the atoms. Most metals' empty p shells aren't projected on, so their neighbours' counts and shares take in part of that weight.", "The empty d shells of Ba and Ca are projected on for the shares, and not for the counts.", "The d shells of Ba and Ca are wide enough to take in part of the neighbours' states, so their weight at the Fermi level can be too high.", "These states are calculated without spin–orbit coupling, which would split Ba 5p."], "structure": {"cell": {"a": 4.268, "c": 17.198}, "sites": [["Ba", "1a", 0, 0, 0], ["Ba", "2g", 0, 0, 0.2628], ["Ca", "1b", 0, 0, 0.5], ["Mg", "2h", 0.5, 0.5, 0.1308], ["Mg", "2h", 0.5, 0.5, 0.3998]], "relaxed_in": "r²SCAN", "starting_structure": "a calculated one from the Alexandria database"}, "values": {"filled_shells": {"Ba 5p": {"electrons_per_atom": 6.0, "centre_eV": -14.24, "lower_mark_eV": -14.4, "upper_mark_eV": -14.1}}, "states_at_the_fermi_level_per_eV_per_atom": 0.79, "mean_states_per_eV_per_atom_in_ranges_from_the_fermi_level": {"−1.5 to 0 eV": 0.65, "−0.3 to 0 eV": 1.0, "0 to 0.3 eV": 0.83, "0 to 1.5 eV": 0.76}, "shares_at_the_fermi_level_percent": {"Ba 5d": 51, "Ca 3d": 12, "the rest": 37}, "states_at_the_fermi_level_per_eV_per_atom_of_its_element": {"Ba 5d": 1.07, "Ca 3d": 0.79}}, "ground_state": {"method": "r²SCAN", "program": "our DFT code", "energy_above_hull_meV_per_atom": 33, "magnetic_order": "none"}, "notes_on_the_results": {"notes": ["Within 1.5 eV of the Fermi level the density of states, per eV and atom and averaged over about 0.1 eV, is highest (1.14) at −0.25 eV. It stays above half of that from −0.78 to +1.13 eV. Within 1.5 eV of the Fermi level it is lowest (0.24) at the lower end of that range."]}, "run_times": {"this_property": ["Our DFT code, r²SCAN single point with density of states, 2 runs (8 atoms, 192 k-points, 900-point k-mesh for the density of states): 13 to 14 s each on 16 vCPUs (AMD EPYC).", "Of these, the runs added for the analysis of the shells (methods run: r²SCAN) used 3.7 vCPU-minutes.", "Of these, the runs added for the analysis of the Fermi level (methods run: r²SCAN) used 3.5 vCPU-minutes.", "A calculation may also rest on runs that weren't added for it."]}}